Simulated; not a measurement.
{"material": "amorphous SiO₂/largely crystalline HfO₂ with an oxide layer of Hg", "family": "dipole layers between amorphous silica and largely crystalline hafnia", "design": {"dopant": "Hg", "codopant": null, "share": 50}, "added_cations_1e14_per_cm2": {"Hg": 7.26}, "method": "Learned potentials made this structure. NEP89 quenched the two films, and PET-MAD relaxed them, and then, with every mass set to 25 u, melted the middle of the stack at 5000 K, held it at 3200 K for 4.5 ps, cooled it to 1400 K in 9 ps and then to 100 K, and relaxed it. r²SCAN at 500 eV (PAW, Γ point, dipole correction) then relaxed it for up to 12 steps, towards 0.12 eV/Å. Atoms tagged 0 stayed where the potentials put them, and those tagged 2 moved as one body. The undoped stacks' and crystalline oxides' values were calculated beforehand in the DFT code, with the same PAW files. A threshold shift is the vacuum step of a blank, which is the same stack with a layer of HfO₂, less this stack's.", "check_against_measurements": "This method missed its check: for six elements, differences between mean shifts were 0.32 V off, where 0.25 was allowed and predicting no change gives 0.44. That supports a large change's direction, and not its size. The other quantities are unchecked. No measured shift was compared for Hg.", "limits": "There is no silicon channel, gate metal or fixed charge, and the layer was put at the interface by hand. The potentials have no explicit long-range electrostatics. PET-MAD's energies favour large dipoles more than r²SCAN's do, so it probably exaggerates differences between layers. The slab's free faces can set its gap. The melt's height is fixed by an assumed volume for each oxide, which the added thickness mostly repeats.", "note": "This is one small glass. Its step scatters from glass to glass by 0.6 to 1.2 V, depending on the layer, so only the mean of many is a prediction. A state's shares are as the DFT code divides it among the atoms, and another division would give other shares.", "zero_of_the_shifts": "The blank only adds HfO₂ to HfO₂, which should shift nothing, yet its vacuum step lies 0.26 ± 0.05 V from that of the stack with no layer, for an unknown cause. So the zero of these shifts is unsure by about that much, and those from the blank were mostly more negative than the measured ones.", "left_out_of_the_mean_because": "the gap was under 0.2 eV", "r2SCAN": {"vacuum_step_hafnia_less_silica_eV": -0.944, "slab_gap_eV": 0.022, "highest_filled_state_shares": {"O": 0.93, "Si": 0.0, "Hf": 0.04, "Hg": 0.03}, "lowest_empty_state_shares": {"O": 0.9, "Si": 0.01, "Hf": 0.03, "Hg": 0.06}, "threshold_shift_V": 0.177, "largest_force_left_eV_per_angstrom": 0.801, "dopants": {"Hg": {"effective_coordination_number": 2.51, "oxygen_bond_angstrom": 2.175, "share_of_its_oxygens_on_Si": 0.53, "share_of_its_oxygens_on_Hf": 0.58}}, "Si_O_Si_bridges": 40, "oxygens_on_one_Si": 16, "O_O_bonds": 0}, "structure_from_the_learned_potentials": {"cell_angstrom": [10.5, 10.5, 29.0], "elements": "O Si Si O O Si Si O O Si O O O O O O Si Si O O O O O Si O O O O O Si O O Si Si Si O O O O O Si O Si O O Si O Si O O O O O O Si Si Si O Si O Si O O O O O Si Si Si O O O O O Hf O O O O O Hf O Hf O Hf O O O O Hf O O O O O Hf O Hf Hf O Hf O O Hf Hf O O O O Hf O O Hf O O Hf Hf O Hf Hf O Hf Hf O O O Hf O O O O Hf O Hf O O Hf Hf O O O O O O O O Hg Hg Hg Hg Hg O Hg Hg O O O Hg O O", "tags": "1000100101101101111100110000111110100111001011001001100111001011001001112222122121212212112222211222212112121122122112121111112121122112221111111111111111111111", "positions_angstrom": [[1.573, 6.428, 10.153], [0.858, 0.258, 6.524], [0.683, 7.931, 6.176], [0.767, 7.976, 7.806], [4.401, 10.233, 16.491], [5.648, 7.048, 6.431], [1.409, 3.101, 6.589], [1.816, 2.922, 13.008], [6.904, 7.275, 5.378], [4.821, 1.43, 10.434], [0.646, 8.489, 12.068], [8.52, 2.298, 8.051], [7.734, 2.067, 13.301], [6.866, 0.472, 15.129], [2.857, 6.079, 7.896], [6.984, 0.149, 11.821], [1.008, 1.913, 12.079], [7.737, 1.813, 14.947], [8.882, 7.583, 11.319], [2.074, 9.126, 10.073], [10.346, 3.455, 6.331], [1.143, 9.414, 5.642], [5.036, 2.47, 11.63], [9.785, 8.918, 11.284], [4.306, 6.373, 5.775], [8.108, 4.556, 6.83], [7.948, 8.412, 7.463], [8.141, 2.042, 5.578], [9.252, 10.187, 12.093], [7.404, 2.425, 9.282], [7.226, 5.647, 12.023], [3.146, 8.938, 12.781], [6.169, 9.567, 10.97], [8.178, 8.204, 5.842], [8.368, 1.12, 12.029], [1.36, 10.481, 8.047], [1.685, 6.778, 5.648], [3.42, 1.655, 9.639], [6.702, 9.459, 9.444], [1.651, 0.436, 11.98], [8.206, 0.493, 6.132], [6.148, 6.028, 7.579], [8.61, 8.219, 17.612], [6.993, 0.261, 7.227], [8.739, 4.935, 16.155], [2.018, 9.372, 11.717], [1.627, 2.932, 8.176], [8.802, 3.104, 6.655], [10.017, 9.325, 9.724], [5.395, 8.51, 7.16], [6.852, 3.969, 9.081], [8.208, 2.084, 10.646], [4.328, 6.287, 10.23], [9.749, 0.4, 6.646], [2.838, 5.842, 6.302], [2.294, 2.787, 9.597], [7.49, 6.821, 10.912], [6.358, 7.977, 11.338], [6.639, 9.308, 7.895], [1.596, 1.596, 5.956], [7.514, 4.108, 16.833], [2.412, 4.269, 6.016], [4.731, 10.328, 10.851], [6.021, 1.588, 9.305], [9.667, 7.594, 5.653], [8.064, 9.692, 5.137], [2.945, 5.84, 9.533], [0.899, 9.18, 8.897], [7.376, 5.182, 8.147], [7.853, 6.213, 9.402], [5.277, 2.604, 18.233], [2.96, 4.222, 9.852], [4.565, 6.543, 22.052], [4.235, 8.292, 23.862], [3.086, 10.043, 23.437], [7.044, 4.793, 23.816], [5.988, 4.665, 20.142], [9.488, 8.296, 23.86], [7.086, 10.046, 21.857], [0.54, 3.214, 17.583], [0.423, 1.293, 22.33], [0.62, 10.461, 17.77], [5.679, 4.792, 22.338], [6.106, 8.315, 20.254], [3.089, 3.042, 23.434], [1.792, 4.798, 23.812], [7.044, 7.704, 17.605], [7.092, 6.537, 21.855], [8.482, 9.317, 16.426], [4.439, 0.663, 18.419], [4.562, 3.043, 22.043], [4.561, 10.046, 22.052], [9.814, 6.546, 22.047], [1.79, 1.293, 23.803], [9.487, 4.798, 23.863], [1.5, 10.284, 19.489], [3.559, 4.445, 16.324], [8.342, 6.543, 23.44], [5.678, 1.295, 22.341], [9.485, 1.289, 23.858], [8.341, 3.044, 23.445], [0.791, 8.293, 20.151], [1.837, 3.047, 21.85], [1.422, 3.151, 19.476], [2.578, 3.808, 14.689], [7.093, 3.043, 21.858], [2.648, 1.512, 18.824], [9.813, 3.047, 22.054], [8.197, 1.316, 19.954], [0.141, 5.036, 16.754], [9.807, 10.043, 22.042], [7.046, 8.293, 23.808], [6.855, 2.78, 19.633], [1.837, 10.04, 21.849], [1.842, 6.542, 21.85], [7.362, 10.075, 19.801], [6.544, 6.547, 19.336], [4.232, 1.297, 23.862], [4.42, 4.48, 18.038], [3.089, 6.542, 23.438], [2.199, 2.058, 15.598], [6.363, 9.439, 16.234], [0.544, 1.237, 16.273], [3.892, 4.89, 13.513], [0.337, 4.755, 20.279], [4.559, 6.46, 18.634], [0.428, 4.797, 22.335], [3.372, 9.605, 19.218], [1.794, 8.295, 23.807], [1.045, 4.997, 15.052], [8.452, 6.031, 19.395], [8.341, 10.042, 23.439], [7.043, 1.297, 23.817], [10.318, 6.582, 19.464], [0.592, 1.398, 20.283], [4.234, 4.789, 23.857], [0.427, 8.296, 22.332], [5.675, 8.294, 22.338], [5.63, 1.092, 20.22], [9.924, 1.924, 12.444], [3.077, 4.135, 19.442], [6.342, 5.089, 17.388], [9.81, 7.156, 17.401], [1.052, 2.53, 10.568], [8.834, 8.858, 19.109], [1.207, 5.894, 18.192], [8.902, 4.082, 12.524], [10.053, 8.799, 14.644], [2.971, 7.269, 19.702], [0.391, 5.42, 11.511], [4.816, 6.467, 14.246], [8.032, 3.282, 18.121], [4.92, 4.546, 11.357], [8.103, 7.135, 14.088], [9.262, 1.705, 15.497], [0.978, 10.237, 14.959], [5.913, 8.023, 14.842], [3.311, 9.881, 14.685], [6.351, 10.322, 18.091], [6.999, 3.094, 15.641]]}, "structure_after_r2SCAN": {"cell_angstrom": [10.5, 10.5, 29.0], "elements": "O Si Si O O Si Si O O Si O O O O O O Si Si O O O O O Si O O O O O Si O O Si Si Si O O O O O Si O Si O O Si O Si O O O O O O Si Si Si O Si O Si O O O O O Si Si Si O O O O O Hf O O O O O Hf O Hf O Hf O O O O Hf O O O O O Hf O Hf Hf O Hf O O Hf Hf O O O O Hf O O Hf O O Hf Hf O Hf Hf O Hf Hf O O O Hf O O O O Hf O Hf O O Hf Hf O O O O O O O O Hg Hg Hg Hg Hg O Hg Hg O O O Hg O O", "tags": "1000100101101101111100110000111110100111001011001001100111001011001001112222122121212212112222211222212112121122122112121111112121122112221111111111111111111111", "positions_angstrom": [[1.542, 6.32, 10.254], [0.858, 0.258, 6.524], [0.683, 7.931, 6.176], [0.767, 7.976, 7.806], [4.866, 9.601, 16.195], [5.648, 7.048, 6.431], [1.409, 3.101, 6.589], [2.303, 3.012, 12.705], [6.904, 7.275, 5.378], [4.797, 1.294, 10.338], [0.561, 8.695, 12.078], [8.52, 2.298, 8.051], [7.832, 1.749, 13.277], [7.351, -0.06, 15.006], [2.857, 6.079, 7.896], [6.807, -0.263, 11.938], [1.171, 2.071, 12.074], [8.103, 1.356, 14.861], [8.803, 7.755, 11.339], [2.039, 9.149, 10.088], [10.346, 3.455, 6.331], [1.143, 9.414, 5.642], [5.134, 2.249, 11.586], [9.722, 9.072, 11.218], [4.306, 6.373, 5.775], [8.108, 4.556, 6.83], [7.948, 8.412, 7.463], [8.141, 2.042, 5.578], [9.266, 10.467, 11.861], [7.342, 2.391, 9.219], [7.597, 5.491, 11.878], [3.153, 8.833, 12.602], [6.035, 9.288, 10.88], [8.178, 8.204, 5.842], [7.954, 0.886, 11.929], [1.36, 10.481, 8.047], [1.685, 6.778, 5.648], [3.375, 1.59, 9.643], [6.777, 9.402, 9.456], [1.695, 0.528, 12.064], [8.206, 0.493, 6.132], [6.148, 6.028, 7.579], [9.024, 7.627, 17.474], [6.993, 0.261, 7.227], [9.121, 4.469, 15.945], [1.999, 9.48, 11.703], [1.627, 2.932, 8.176], [8.802, 3.104, 6.655], [9.984, 9.328, 9.652], [5.395, 8.51, 7.16], [6.852, 3.969, 9.081], [8.021, 1.959, 10.665], [4.314, 6.14, 10.236], [9.749, 0.4, 6.646], [2.838, 5.842, 6.302], [2.257, 2.729, 9.583], [7.608, 6.762, 10.842], [6.278, 7.696, 11.197], [6.639, 9.308, 7.895], [1.596, 1.596, 5.956], [7.933, 3.657, 16.721], [2.412, 4.269, 6.016], [4.682, 10.167, 10.666], [5.959, 1.551, 9.189], [9.667, 7.594, 5.653], [8.064, 9.692, 5.137], [2.895, 5.775, 9.538], [0.899, 9.18, 8.897], [7.376, 5.182, 8.147], [7.967, 6.204, 9.334], [5.702, 2.076, 18.05], [2.934, 4.155, 9.842], [4.909, 5.98, 21.831], [4.579, 7.73, 23.642], [3.43, 9.48, 23.216], [7.388, 4.23, 23.596], [6.328, 4.116, 19.911], [9.832, 7.733, 23.639], [7.43, 9.484, 21.636], [0.934, 2.753, 17.412], [0.767, 0.73, 22.11], [0.963, 9.955, 17.532], [6.023, 4.23, 22.117], [6.459, 7.789, 20.032], [3.433, 2.48, 23.214], [2.136, 4.236, 23.592], [7.443, 7.208, 17.442], [7.436, 5.974, 21.634], [8.976, 8.687, 16.229], [4.848, 0.127, 18.213], [4.906, 2.48, 21.823], [4.905, 9.483, 21.831], [10.158, 5.984, 21.826], [2.134, 0.73, 23.582], [9.831, 4.236, 23.642], [1.882, 9.724, 19.246], [3.984, 3.906, 16.199], [8.686, 5.981, 23.219], [6.022, 0.733, 22.121], [9.829, 0.726, 23.638], [8.685, 2.482, 23.224], [1.202, 7.747, 19.916], [2.181, 2.484, 21.63], [1.82, 2.594, 19.332], [3.01, 3.608, 14.504], [7.437, 2.481, 21.638], [3.019, 0.993, 18.526], [10.157, 2.484, 21.834], [8.578, 0.748, 19.721], [0.52, 4.607, 16.611], [10.151, 9.481, 21.821], [7.39, 7.73, 23.588], [7.272, 2.235, 19.451], [2.181, 9.478, 21.629], [2.186, 5.98, 21.629], [7.726, 9.508, 19.6], [6.907, 6.012, 19.182], [4.576, 0.735, 23.642], [4.85, 3.949, 17.927], [3.433, 5.98, 23.217], [2.453, 1.843, 15.277], [6.827, 8.877, 16.031], [0.922, 0.943, 16.207], [4.437, 4.677, 13.497], [0.654, 4.159, 20.055], [4.931, 5.959, 18.442], [0.772, 4.235, 22.115], [3.762, 9.081, 18.948], [2.138, 7.732, 23.586], [1.503, 4.781, 14.971], [8.831, 5.573, 19.177], [8.685, 9.48, 23.218], [7.387, 0.735, 23.597], [10.696, 6.02, 19.368], [0.955, 0.834, 20.038], [4.578, 4.226, 23.637], [0.771, 7.734, 22.111], [6.019, 7.732, 22.118], [6.006, 0.504, 19.98], [10.2, 2.379, 12.704], [3.452, 3.63, 19.291], [6.733, 4.631, 17.221], [10.243, 6.581, 17.234], [0.99, 2.45, 10.508], [9.251, 8.339, 18.923], [1.632, 5.361, 18.092], [8.996, 3.963, 12.137], [10.65, 8.62, 14.826], [3.339, 6.722, 19.532], [0.71, 6.112, 12.157], [5.75, 5.97, 14.143], [8.486, 2.892, 18.03], [4.904, 4.331, 11.22], [9.126, 6.503, 13.96], [9.649, 1.23, 15.344], [1.602, 10.038, 14.872], [7.122, 7.331, 14.604], [3.816, 9.441, 14.44], [6.774, 9.8, 17.835], [7.366, 2.572, 15.638]]}, "run_times": ["melt and quench of 2 cells with the learned potential PET-MAD, 64 runs (160 atoms): 2,447 to 7,797 s each on 4 vCPUs (AMD EPYC, Intel Xeon).", "r²SCAN relaxation, 121 runs (160 atoms): 114 to 1,939 s each on 16 vCPUs (AMD EPYC, Intel Xeon).", "HSE06 single point, 3 runs (160 atoms): 553 to 1,151 s each on 16 vCPUs (AMD EPYC, Intel Xeon)."]}